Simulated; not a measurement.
{"formula": "TmPt3", "space_group": "Pm-3m", "property": "relaxed structure and formation energy", "method": {"name": "r²SCAN", "program": "our DFT code", "known_error": "On compounds of trivalent lanthanides with 4f in the core in our tests, it missed measured volumes by 1.5% and five formation enthalpies by 0.1 eV per atom on average. Its competing phases and elements may have used one too. Put on one zero, their energies agreed within 0.13 meV per atom in nine of ten, but about one magnetic run in fifty ended in another state."}, "notes": ["A learned potential took the relaxation's first steps, and DFT finished it. No distortion of lower symmetry was looked for, except any that an order of spins or orbitals brings, so the crystal may be unstable against one.", "The values with spin–orbit coupling rest on a further run, with no atom moved. All the others leave it out. In our tests on six compounds, our DFT code and VASP differed by 0.01 eV per atom on average in the coupling's effect on the formation energy. The coupling's change in the states at the Fermi level is from a coarse mesh of k-points, which in our tests left it up to 0.06 per eV per atom off.", "The hull is built from a list of measured and predicted phases of these elements, in the same method. Most of those were relaxed by a learned potential and then loosely by DFT, which in a few left the potential's cell as it was.", "The states at the Fermi level are averaged over about 0.1 eV.", "The formation energy is relative to hcp Tm (taken without spin, though weak 5d moments would lower it by about 25 meV per atom) and fcc Pt.", "Tm is calculated as trivalent, with its 4f electrons held in the core, so their moment and levels are left out. Its PAW file is pslibrary's, regenerated with an added f projector that was set by agreement with VASP.", "Holding 4f in the core leaves false steps in formation energy from one lanthanide to the next. The energy above the hull mostly cancels these steps. A frozen 4f shell overstates the lanthanides' contraction. In our r²SCAN tests against measured cells, insulators' volumes were typically 2% too large with Pr or Nd and 1 to 2% too small with Dy to Tm, against 0.5% too large with Y, La or Lu.", "Its values with spin–orbit coupling are our DFT code's without it, plus the changes that VASP finds in r²SCAN, since our DFT code can't add it with our PAW files that hold 4f electrons in the core."], "structure": {"cell": {"a": 4.056}, "sites": [["Tm", "1a", 0, 0, 0], ["Pt", "3c", 0, 0.5, 0.5]], "relaxed_in": "r²SCAN", "before_relaxation": {"source": "a measured one from the Crystallography Open Database", "space_group": "Pm-3m", "cell": {"a": 4.04}, "sites": [["Tm", "1a", 0, 0, 0], ["Pt", "3c", 0, 0.5, 0.5]]}}, "values": {"formation_energy_eV_per_atom": -1.174, "energy_above_hull_meV_per_atom": 0, "band_gap_eV": 0.0, "states_at_fermi_level_per_eV_per_atom": 0.72, "unenhanced_sommerfeld_coefficient_mJ_per_K2_per_mol_of_atoms": 1.71, "density_g_per_cm3": 18.77, "volume_Å3_per_atom": 16.68, "magnetic_order_without_4f_moments": "none", "formation_energy_with_spin_orbit_eV_per_atom": -1.137, "band_gap_with_spin_orbit_eV": 0.0, "states_at_fermi_level_with_spin_orbit_per_eV_per_atom": 0.74, "dimensions_of_bonding": 3, "is_polar": false, "nearest_neighbours_Å": {"Tm–Pt": 2.87}, "neighbours": {"Tm": "12 Pt at 2.87 Å [cuboctahedron]", "Pt": "4 Tm at 2.87 Å and 8 Pt at 2.87 Å [cuboctahedron]"}, "lowest_mixture_of_other_formulas": [{"formula": "TmPt4", "space_group": "Imma", "share_of_atoms": 0.714, "formation_energy_eV_per_atom": -0.907, "structure_is_from": "Alexandria"}, {"formula": "Tm3Pt5", "space_group": "Cmcm", "share_of_atoms": 0.286, "formation_energy_eV_per_atom": -1.338, "structure_is_from": "Alexandria"}], "energy_above_that_mixture_meV_per_atom": -144}, "measured": ["Measured at an unlisted temperature: a = 4.040 Å (Erdmann and Keller, Journal of Solid State Chemistry 7, 40, 1973; COD 1523571). The relaxed volume is 1.2% larger.", "The measured enthalpy of formation is −0.944 ± 0.022 eV per atom, by direct synthesis calorimetry, taken here to be of the form with space group Pm-3m (Guo and Kleppa, Journal of Alloys and Compounds, 1997).", "A measured enthalpy of formation is usually for about 298 K, and from the elements in their standard states. It includes zero-point motion and the heat that the compound and its elements take up from 0 K, which a calculated formation energy leaves out.", "Measured: formation enthalpy -364 kJ/mol, or -0.944 eV per atom (give or take 0.022, by direct synthesis calorimetry).", "Measured: formation enthalpy -364.4 kJ/mol (powder, direct synthesis calorimetry).", "Measured: formation enthalpy -364 kJ/mol (give or take 0.022, by direct synthesis calorimetry).", "Measured: volume 16.48 Å³/atom (diffraction)."], "notes_on_the_results": {"notes": ["Learned potentials relaxed some other structures of this formula and put them higher, and DFT didn't calculate them. The nearest is in space group R-3m, and is estimated to lie about 145 meV per atom higher.", "The relaxed crystal is itself among the listed phases, one from the Materials Project, and the Materials Project or the COD lists a sample in its space group.", "No lower state came from starting with parallel spins."]}, "run_times": {"relaxation_and_ground_state": ["Our DFT code, r²SCAN single point, 4 runs (4 atoms): from 4 s (128 k-points, spin-polarised) to 6 s (500 k-points, spin-polarised, light settings) on 4 vCPUs (AMD EPYC), summing to 18 s.", "Our DFT code, r²SCAN relaxation, 2 runs (4 atoms, 5 steps): 14 s (9×9×9 k-mesh) and 16 s (3,456 k-points) on 4 vCPUs (AMD EPYC).", "Our DFT code, r²SCAN single point with band energies (4 atoms, 686 k-points, bands at 140 k-points): 6 s on 4 vCPUs (AMD EPYC)."]}}